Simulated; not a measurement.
{"formula": "InGa2Br8", "space_group": "C2/m", "property": "effective masses", "method": {"name": "r²SCAN+rVV10 without spin–orbit coupling or phonons, as the bare bands' conductivity masses, averaged over each edge's carriers at 300 K", "program": "The DFT code and BoltzTraP2 26.3.1"}, "notes": ["A carrier's mass is the harmonic mean over directions.", "The distance to the next band is the least at one k-point, among the states within 0.1 eV of the edge.", "Spin–orbit coupling on its heavy atoms can change the masses markedly.", "The moments are held in their order, which a real crystal may have lost at 300 K. Another order, even of nearly the same energy, can halve or double a heavy mass.", "The remaining notes are on the crystal's structure and ground state.", "r²SCAN+rVV10 can choose the wrong magnetic order, or give one to a crystal that really has none."], "caution": "Some of these results are doubtful; see the notes after them.", "values": {"electron_mass_mₑ": 4.2, "electron_masses_by_direction_mₑ": {"at 7° from the normal to the bc plane": 1.9, "along b": 10, "at 7° from c": 13}, "electron_density_of_states_mass_mₑ": 3.7, "effective_density_of_conduction_states_at_300_K_per_cm3": 1.8e+20, "distance_to_the_next_conduction_band_of_its_spin_eV": 1.32, "hole_mass_mₑ": 6.8, "hole_masses_by_direction_mₑ": {"along b": 4.0, "at 13° from a": 6.0, "at 13° from the normal to the ab plane": 37}, "hole_density_of_states_mass_mₑ": 9.8, "effective_density_of_valence_states_at_300_K_per_cm3": 7.7e+20, "distance_to_the_next_valence_band_of_its_spin_eV": 1.81}, "structure": {"cell": {"a": 13.647, "b": 8.066, "c": 6.537, "beta": 95.54}, "sites": [["In", "2a", 0, 0, 0], ["Ga", "4i", 0.1862, 0, 0.6329], ["Br", "4i", 0.1817, 0, 0.271], ["Br", "4i", 0.348, 0, 0.7641], ["Br", "8j", 0.0967, 0.2304, 0.7415]], "relaxed_in": "r²SCAN+rVV10", "starting_structure": "a calculated one from the Alexandria database"}, "ground_state": {"method": "r²SCAN+rVV10", "program": "dft", "energy_above_hull_meV_per_atom": 62, "magnetic_order": "antiferromagnetic"}, "notes_on_the_results": {"notes": ["The gap of these bands, 0.41 eV, is well under HSE06's, 0.89, so their edges may be other states than the real ones, or have other shapes.", "The magnetic cell is twice as large as the crystal's primitive cell. That folds the bands, so the next band can be the same one, brought from another wavevector.", "The remaining notes are on the crystal's structure and ground state.", "The crystal's relaxation moved far from the starting structure.", "In r²SCAN+rVV10, a gap as narrow as this crystal's is often half the real one, or less."], "on_the_method": {"known_error": "We have no test on magnets or on bands as narrow as its electrons' and holes', whose masses depend strongly on the functional, and whose real carriers often hop as small polarons."}}, "run_times": {"this_property": ["r²SCAN+rVV10 single point with band energies, 5 runs (22 atoms, 120 k-points, spin-polarised): from 43 s (bands at 24 k-points) to 3.3 min (bands at 216 k-points) on 16 vCPUs (Intel Xeon), summing to 11 min.", "BoltzTraP2, band interpolation and Boltzmann transport (22 atoms, 4 bands, 388 irreducible k-points): 4 s on 4 vCPUs (AMD EPYC).", "Together these used 3.0 vCPU-hours."]}}